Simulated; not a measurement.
{"formula": "LaRuGa4", "space_group": "Cmcm", "property": "Bader charges", "method": {"name": "r²SCAN, with Bader's analysis of the density", "program": "our DFT code", "known_error": "In our tests on over 100 crystals, our DFT code's and VASP's mean charges of an element differed by 0.01 e in the median, and by about 0.3 e at most, in perchlorates, where our DFT code's match a calculation with all the electrons."}, "notes": ["Sites are numbered by element in the order of the structure's list, and are given only where an element's atoms differ by 0.05 e or more.", "A Bader charge is not an oxidation state: in a salt it's usually smaller, and in an alloy it also counts how the atoms share the space.", "Our own script averages the atoms' charges, and gives any maximum of the density on a bond between two like atoms of a non-metal or metalloid to those atoms.", "Electrons between the atoms, as in an electride, count as an atom's unless the density has a maximum there."], "values": {"mean_charges_e": {"La": 1.41, "Ru": -0.97, "Ga": -0.11}, "charges_of_unlike_sites_e": {"Ga1": -0.42, "Ga2": -0.13, "Ga3": 0.06}, "mean_basin_volumes_Å3": {"La": 21.7, "Ru": 20.0, "Ga": 18.3}}, "structure": {"cell": {"a": 4.242, "b": 16.325, "c": 6.632}, "sites": [["La", "4c", 0, 0.3851, 0.25], ["Ru", "4c", 0, 0.7244, 0.25], ["Ga", "4a", 0, 0, 0], ["Ga", "4c", 0, 0.5743, 0.25], ["Ga", "8f", 0, 0.1859, 0.0546]], "relaxed_in": "r²SCAN", "starting_structure": "a calculated one from the Alexandria database"}, "ground_state": {"method": "r²SCAN", "program": "our DFT code", "energy_above_hull_meV_per_atom": 105, "magnetic_order": "none"}, "notes_on_the_results": {"notes": ["The remaining notes are on the crystal's structure and ground state.", "Another structure of this formula, one from Alexandria in space group Pmma, lies 56 meV per atom below the crystal."]}, "run_times": {"this_property": ["Our DFT code, r²SCAN single point with Bader charges (12 atoms, 360 k-points): 62 s on 4 vCPUs (Intel Xeon)."]}}